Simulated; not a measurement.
{"formula": "CeNi2Sb2", "space_group": "P4/nmm", "property": "relaxed structure and formation energy", "method": {"name": "r²SCAN", "program": "dft", "known_error": "On compounds other than oxides and halides in our tests, it missed measured formation enthalpies by 0.06 eV per atom and volumes by 1.6% on average."}, "notes": ["A learned potential took the relaxation's first steps, and DFT finished it. No distortion of lower symmetry was looked for, except any that an order of spins or orbitals brings, so the crystal may be unstable against one.", "The values with spin–orbit coupling rest on a further run, with no atom moved and the spins started along c. All the others leave it out.", "The hull is built from a list of measured and predicted phases of these elements, in the same method. Most of those were relaxed by a learned potential and then loosely by DFT, which in a few left the potential's cell as it was.", "In our tests the cohesive energies of 22 transition metals missed by 0.4 eV per atom on average, and a compound carries its elements' errors in proportion.", "The states at the Fermi level are averaged over about 0.1 eV.", "A label such as Ni1 counts that element's sites, in the structure's order.", "The formation energy is relative to fcc Ce, ferromagnetic fcc Ni and rhombohedral Sb.", "r²SCAN leaves the 4f electron of trivalent Ce at the Fermi level, which can make an insulator a metal. A partly filled 4f shell has several states in r²SCAN, and a calculation can end in one that is up to 0.1 eV per atom above the lowest.", "r²SCAN can give a metal moments that are too large, or that the real one lacks, and can choose the wrong order.", "The moment on Ce is the spin alone, without the orbital moment, which opposes the spin and is usually larger."], "caution": "Some of these results are doubtful; see the notes after them.", "structure": {"origin_choice": 2, "cell": {"a": 4.48, "c": 9.905}, "sites": [["Ce", "2c", 0.25, 0.25, 0.2387], ["Ni", "2a", 0.75, 0.25, 0], ["Ni", "2c", 0.25, 0.25, 0.6206], ["Sb", "2b", 0.75, 0.25, 0.5], ["Sb", "2c", 0.25, 0.25, 0.8733]], "relaxed_in": "r²SCAN", "before_relaxation": {"source": "a calculated one from the Materials Project", "space_group": "P4/nmm", "origin_choice": 2, "cell": {"a": 4.501, "c": 9.823}, "sites": [["Ce", "2c", 0.25, 0.25, 0.2389], ["Ni", "2a", 0.75, 0.25, 0], ["Ni", "2c", 0.25, 0.25, 0.6196], ["Sb", "2b", 0.75, 0.25, 0.5], ["Sb", "2c", 0.25, 0.25, 0.875]]}}, "values": {"formation_energy_eV_per_atom": -0.696, "energy_above_hull_meV_per_atom": 0, "cohesive_energy_eV_per_atom": 4.37, "band_gap_eV": 0.0, "states_at_fermi_level_per_eV_per_atom": 0.49, "unenhanced_sommerfeld_coefficient_mJ_per_K2_per_mol_of_atoms": 1.16, "density_g_per_cm3": 8.37, "volume_Å3_per_atom": 19.88, "magnetic_order": "antiferromagnetic", "kind_of_order_is_decided_in_this_method": false, "net_moment_μB_per_formula_unit": 0.0, "formation_energy_with_spin_orbit_eV_per_atom": -0.691, "band_gap_with_spin_orbit_eV": 0.0, "states_at_fermi_level_with_spin_orbit_per_eV_per_atom": 0.51, "dimensions_of_bonding": 3, "is_polar": false, "nearest_neighbours_Å": {"Ni–Sb": 2.5, "Ce–Ni": 3.26}, "neighbours": {"Ce": "8 Ni (4 at 3.26 and 4 at 3.46 Å) and 8 Sb (4 at 3.36 and 4 at 3.42 Å) [1 more Sb at 3.62 Å]", "Ni1": "4 Sb at 2.57 Å, 4 Ni at 3.17 Å and 4 Ce at 3.26 Å", "Ni2": "5 Sb (1 at 2.50 and 4 at 2.54 Å) and 4 Ce at 3.46 Å", "Sb1": "4 Ni at 2.54 Å, 4 Sb at 3.17 Å and 4 Ce at 3.42 Å", "Sb2": "5 Ni (1 at 2.50 and 4 at 2.57 Å) and 4 Ce at 3.36 Å [1 more Ce at 3.62 Å]"}, "lowest_mixture_of_other_formulas": [{"formula": "Ce3Ni3Sb4", "space_group": "I-43d", "share_of_atoms": 0.667, "formation_energy_eV_per_atom": -0.942, "structure_is_by_analogy": true}, {"formula": "NiSb", "space_group": "P6_3/mmc", "share_of_atoms": 0.267, "formation_energy_eV_per_atom": -0.255, "structure_is_from": "the Materials Project"}, {"formula": "Ni", "share_of_atoms": 0.067}], "energy_above_that_mixture_meV_per_atom": 0}, "notes_on_the_results": {"notes": ["Learned potentials relaxed some other structures of this formula and put them higher, and DFT didn't calculate them. The nearest is in space group I4/mmm, and is estimated to lie about 195 meV per atom higher.", "The relaxed crystal is itself among the listed phases, one from the Materials Project, and the Materials Project or the COD lists a sample in its space group.", "The magnetic order is undecided, since the lowest states are too close to rank with confidence.", "In its magnetic order, a distortion strains the crystal by up to 0.5% and shifts atoms by up to 0.02 Å, which is averaged out in the structure that is given."]}, "run_times": {"relaxation_and_ground_state": ["r²SCAN single point, 5 runs (10 atoms): from 33 s (75 k-points, spin-polarised) to 3.7 min (256 k-points, spin-polarised, light settings) on 4 vCPUs (AMD EPYC), summing to 9.1 min.", "r²SCAN single point, 9 runs (20 atoms, spin-polarised): from 66 s to 2.8 min (both of those: 128 k-points, light settings) on 16 vCPUs (AMD EPYC), summing to 17 min.", "r²SCAN relaxation, 5 runs (spin-polarised): from 62 s (10 atoms, 196 k-points, 4 steps) to 16 min (20 atoms, 216 k-points, 4 steps) on 16 vCPUs (AMD EPYC), summing to 32 min.", "r²SCAN single point with band energies (20 atoms, 216 k-points, bands at 154 k-points, spin-polarised): 3.1 min on 16 vCPUs (AMD EPYC).", "r²SCAN single point with density of states (20 atoms, 72 k-points, 576-point k-mesh for the density of states, spin-polarised): 97 s on 16 vCPUs (AMD EPYC).", "r²SCAN+SOC single point with density of states (20 atoms, 72 k-points, 576-point k-mesh for the density of states): 56 min on 16 vCPUs (AMD EPYC).", "Together these used 30 vCPU-hours."]}}